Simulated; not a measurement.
{"formula": "ZnTaO3", "space_group": "P-1", "property": "elastic stiffness", "method": {"name": "r²SCAN, from the stresses under strains of about 1% with the atoms relaxed, at 0 K", "program": "dft", "known_error": "In our tests of r²SCAN on semiconductors and insulators without moments, the bulk modulus was typically 6% from the measured one (167 crystals), and the shear modulus 4%, mostly too high (57)."}, "notes": ["The constants are the independent ones, in Voigt's notation, with x along a and y in the plane of a and b.", "The first three moduli are a polycrystal's, as Hill's means of Reuss's and Voigt's bounds, and they give the sound speeds and the Debye temperature. The hydrostatic bulk modulus is a single crystal's, in the limit of zero pressure. The minimum conductivity is Cahill's estimate of what vibrations alone would carry in the same solid fully disordered, at high temperature, and isn't the crystal's.", "An elastically stable crystal can still have unstable vibrations.", "The values leave out spin–orbit coupling.", "The remaining notes are on the crystal's structure and ground state.", "The gap of an oxide of Zn, Cd, In or tetravalent Sn in r²SCAN is often half the real one."], "caution": "Some of these results are doubtful; see the notes after them.", "structure": {"cell": {"a": 3.841, "b": 3.895, "c": 9.362, "alpha": 89.49, "beta": 78.11, "gamma": 87.16}, "sites": [["Zn", "2i", 0.223, 0.2854, 0.0046], ["Ta", "2i", 0.3246, 0.9655, 0.3519], ["O", "2i", 0.2027, 0.0055, 0.5926], ["O", "2i", 0.3285, 0.4876, 0.3537], ["O", "2i", 0.4244, 0.9919, 0.1449]], "relaxed_in": "r²SCAN", "starting_structure": "a calculated one from the Alexandria database"}, "values": {"bulk_modulus_GPa": 161, "shear_modulus_GPa": 48.5, "young_modulus_GPa": 132, "poisson_ratio": 0.36, "elastically_stable": true, "elastic_constants_GPa": {"C11": 267, "C12": 105, "C13": 129, "C22": 284, "C23": 102, "C33": 258, "C44": 30.7, "C55": 24.1, "C66": 75.7, "C14": -1.4, "C15": -0.5, "C16": -21.9, "C24": -2.8, "C25": 2.6, "C26": -27.4, "C34": -4.8, "C35": -1.5, "C36": -14.9, "C45": -10.5, "C46": 2.3, "C56": -1.5}, "density_g_per_cm3": 7.14, "hydrostatic_bulk_modulus_GPa": 158, "bulk_modulus_bounds_GPa": [158, 164], "shear_modulus_bounds_GPa": [39.2, 57.7], "universal_anisotropy_index": 2.4, "bulk_over_shear_modulus": 3.33, "young_moduli_along_x_y_z_GPa": [190, 225, 184], "linear_compressibilities_along_x_y_z_per_TPa": [2.01, 2.2, 2.12], "longitudinal_sound_speed_km_per_s": 5.62, "transverse_sound_speed_km_per_s": 2.6, "mean_sound_speed_km_per_s": 2.93, "debye_temperature_K": 365, "minimum_lattice_thermal_conductivity_W_per_m_K": 1.1}, "ground_state": {"method": "r²SCAN", "program": "dft", "energy_above_hull_meV_per_atom": 122, "magnetic_order": "none"}, "notes_on_the_results": {"notes": ["The crystal is so anisotropic that its polycrystal's shear modulus, and what follows from that, is only a rough guide."]}, "run_times": {"this_property": ["r²SCAN relaxation in a fixed cell for the elastic constants, 12 runs (10 atoms, 160 k-points): from 14 s (2 steps) to 87 s (7 steps) on 4 vCPUs, summing to 6.6 min.", "r²SCAN relaxation in a fixed cell for the elastic constants (10 atoms, 160 k-points, 5 steps): 9 s on 16 vCPUs (AMD EPYC).", "Together these used 29 vCPU-minutes."]}}